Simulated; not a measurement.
{"formula": "Cs2MnS2", "space_group": "Ibam", "property": "electric field gradients and quadrupole couplings", "method": {"name": "r²SCAN+rVV10", "program": "dft", "known_error": "In our tests on 74 crystals, none a known magnet or with a U, 83 quadrupole couplings lay typically 10% from the measured ones, but small ones can be far off, and in four salts with nearly degenerate d orbitals Fe's Mössbauer splittings were mostly 1.6 to 3 times too large."}, "notes": ["The gradients are for atoms at rest. Vzz is the tensor's principal value of largest size. A coupling is the size of eQVzz/h, for the isotope's tabulated quadrupole moment Q (Stone, IAEA, INDC(NDS)-0833, 2021).", "The gradients are those of the magnetic state, whose order, uneven filling of the orbitals or slight distortion can give a site a gradient or an asymmetry that the structure's symmetry forbids. Where it makes a site's atoms differ, the largest is given. An NQR line leaves out the hyperfine field of that order, which would split it.", "The remaining notes are on the crystal's structure and ground state.", "Without a U, the gap in r²SCAN+rVV10 of a compound with moments on an open d shell can be several times too narrow.", "r²SCAN+rVV10 can choose the wrong magnetic order, or give one to a crystal that really has none."], "structure": {"cell": {"a": 7.318, "b": 13.806, "c": 6.317}, "sites": [["Cs", "8j", 0.1588, 0.3492, 0], ["Mn", "4a", 0, 0, 0.25], ["S", "8j", 0.1763, 0.0945, 0]], "relaxed_in": "r²SCAN+rVV10", "starting_structure": "a calculated one from the Materials Project"}, "values": {"sites": {"Cs": {"Vzz_1e21_V_per_m2": -5.07, "asymmetry": 0.04, "isotope": "133Cs", "quadrupole_coupling_size_MHz": 0.421, "highest_NQR_line_MHz": 0.09}, "Mn": {"Vzz_1e21_V_per_m2": -2.21, "asymmetry": 0.1, "Vzz_axis": "along c", "isotope": "55Mn", "quadrupole_coupling_size_MHz": 17.6, "highest_NQR_line_MHz": 5.27}, "S": {"Vzz_1e21_V_per_m2": -2.38, "asymmetry": 0.02, "isotope": "33S", "quadrupole_coupling_size_MHz": 4.0, "highest_NQR_line_MHz": 2.0}}}, "ground_state": {"method": "r²SCAN+rVV10", "program": "dft", "energy_above_hull_meV_per_atom": 0, "magnetic_order": "antiferromagnetic"}, "notes_on_the_results": {"notes": ["By Löwdin's projections, Mn's d orbitals hold 5.41 electrons, and dxy + dx²−y² − (dxz + dyz)/2 − dz² is −0.02, with z along the axis of Vzz. These counts move charge from anions to cations, so they compare only between sites with like neighbours, and to about 0.03 electron. A positive imbalance makes Vzz more positive, but uneven p orbitals, which aren't counted, often outweigh it."]}, "run_times": {"this_property": ["r²SCAN+rVV10 single point with electric field gradients (10 atoms, 135 k-points, spin-polarised): 30 s on 16 vCPUs (AMD EPYC).", "r²SCAN+rVV10 single point (10 atoms, 135 k-points, spin-polarised): 34 s on 16 vCPUs (AMD EPYC).", "Together these used 17 vCPU-minutes."]}}